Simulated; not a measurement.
{"formula": "C14H26Cl8Cu2N4O2", "space_group": "P-1", "property": "refractive index and optical absorption", "method": {"name": "r²SCAN+rVV10 by independent particles, moved to HSE06's gap, without excitons, local fields, phonons or spin–orbit coupling", "program": "dft", "known_error": "We have no test on magnets, and in our tests on 54 other crystals with direct gaps over 1.2 eV, it missed the refractive index measured below the gap by 3% on average."}, "notes": ["The onsets share the error of HSE06's gap. In our tests on nine magnetic oxides of copper, HSE06's gap was always wider than the measured one, by 1.4 eV on average.", "Coordinates of k are in the reciprocal axes of the conventional cell.", "The remaining notes are on the crystal's structure and ground state.", "r²SCAN binds monovalent Cu in oxides too weakly against divalent Cu and the metal, by about 0.1 eV for each Cu atom in our test against measurement. So it makes Cu₂O unstable against CuO and Cu, though the real one is stable. r²SCAN binds monovalent Cu in halides too weakly against divalent Cu and the metal, by 0.3 to 0.5 eV for each Cu atom in our tests against measurement. So it makes the real CuCl, CuBr and CuI unstable, and halides with less Cu too stable.", "Without a U, the gap in r²SCAN+rVV10 of a compound with moments on an open d shell can be several times too narrow.", "r²SCAN+rVV10 can choose the wrong magnetic order, or give one to a crystal that really has none."], "caution": "Some of these results are doubtful; see the notes after them.", "structure": {"cell": {"a": 6.233, "b": 9.046, "c": 11.51, "alpha": 72.93, "beta": 88.43, "gamma": 79.61}, "sites": [["N", "2i", 0.1243, 0.2914, 0.0304], ["N", "2i", 0.2546, 0.8566, 0.5734], ["H", "2i", 0.0069, 0.0087, 0.6311], ["H", "2i", 0.0757, 0.6774, 0.5807], ["H", "2i", 0.0877, 0.8426, 1.003], ["H", "2i", 0.1473, 0.4403, 0.2605], ["H", "2i", 0.1697, 0.0998, 0.5127], ["H", "2i", 0.145, 0.7348, 0.319], ["H", "2i", 0.2069, 0.2872, 0.9522], ["H", "2i", 0.2868, 0.8471, 0.8116], ["H", "2i", 0.2845, 0.5914, 0.4167], ["H", "2i", 0.3204, 0.8446, 0.4927], ["H", "2i", 0.3295, 0.4291, 0.0663], ["H", "2i", 0.3349, 0.6146, 0.6546], ["H", "2i", 0.3808, 0.8782, 0.6205], ["Cu", "2i", 0.4512, 0.2443, 0.7041], ["C", "2i", 0.0444, 0.7842, 0.94], ["C", "2i", 0.0832, 0.0015, 0.5462], ["C", "2i", 0.0834, 0.7044, 0.7587], ["C", "2i", 0.0885, 0.3773, 0.2049], ["C", "2i", 0.1528, 0.7829, 0.8344], ["C", "2i", 0.1867, 0.7045, 0.6399], ["C", "2i", 0.1918, 0.3722, 0.0987], ["O", "2i", 0.2711, 0.7058, 0.3762], ["Cl", "2i", 0.1371, 0.1823, 0.791], ["Cl", "2i", 0.2915, 0.3591, 0.5019], ["Cl", "2i", 0.4091, 0.0209, 0.299], ["Cl", "2i", 0.4835, 0.6375, 0.1514]], "relaxed_in": "r²SCAN+rVV10", "starting_structure": "a measured one from the Crystallography Open Database"}, "values": {"refractive_index_at_long_wavelengths": 1.7, "electronic_permittivity": 2.88, "refractive_index_at_589_nm": 1.73, "refractive_index_at_589_nm_by_polarisation": {"at 52° from b": 1.63, "at 40° from c": 1.77, "at 38° from b": 1.78}, "birefringence_at_long_wavelengths": 0.147, "birefringence_at_589_nm": 0.158, "abbe_number": 28, "onset_of_direct_absorption_at_1_per_μm_eV": 3.31, "onset_above_band_gap_eV": 0.0, "onset_of_direct_absorption_at_10_per_μm_eV": 3.35, "direct_absorption_at_589_nm_per_μm": 0, "efficiency_of_an_ideal_solar_cell_0.5_μm_thick_by_direct_absorption_percent": 1.3}, "ground_state": {"method": "r²SCAN+rVV10", "program": "dft", "energy_above_hull_meV_per_atom": 141, "magnetic_order": "antiferromagnetic", "kind_of_order_is_decided_in_this_method": false}, "notes_on_the_results": {"notes": ["Every transition is moved up by 2.01 eV, which makes the least direct gap 3.31 eV, as in HSE06. That is also its band gap.", "The transition across r²SCAN+rVV10's least direct gap, at the zone-boundary point k = (0, 0, 0.5), is weak: its Kane energy 2|p|²/m is 0.02 eV, as a mean over polarisations. No transition at that point up to 3.0 eV higher has a mean Kane energy of 1 eV. But absorption is strong just above that gap, so the transition across the least direct gap doesn't describe the edge.", "Some polarisation reaches 1 per μm at 3.31 eV, and each has done so by 3.53 eV. But they don't all reach it at once until 4.44 eV.", "Up to 10 eV, the mean ε₂, smoothed by 0.1 eV, has peaks of 0.33 at 4.5 eV, 1.4 at 6.0 eV, 1.6 at 6.7 eV and 2.0 at 7.6 eV.", "The shift exceeds the gap that it corrects, so the strength of the absorption near the edge is uncertain. Where that absorption is strong, the index is uncertain too, even at long wavelengths. In a magnet one shift for all transitions is crude, and those within an ion's own shell, which colour many such crystals, are missing. Local fields, which are strong in a molecule or a molecular ion, would lower the index most along its bonds, and can halve the birefringence, though they hardly changed a carbonate's.", "The remaining notes are on the crystal's structure and ground state.", "Its volume ends 5% smaller than in the measured structure from which it began. The calculation leaves out thermal and zero-point expansion.", "The magnetic order is undecided, since the lowest states are too close to rank with confidence.", "The gap depends on the order: in r²SCAN+rVV10 and on the same k-points, another state, with a net moment of 1.0 μB per formula unit, has a gap that is 0.06 eV narrower."]}, "run_times": {"this_property": ["HSE06 single point with band energies (56 atoms, 12 k-points, bands at 4 k-points, spin-polarised): 93 s on 32 vCPUs (Intel Xeon).", "r²SCAN+rVV10 single point with independent-particle optics (56 atoms, 72 k-points, 36-point k-mesh for the optics, 247 bands, k·p interpolation between the k-points, spin-polarised): 2.6 min on 16 vCPUs (AMD EPYC).", "r²SCAN+rVV10 single point with independent-particle optics (56 atoms, 72 k-points, 1 k-point for the optics, 68 empty bands, spin-polarised): 5.1 min on 16 vCPUs (Intel Xeon).", "Together these used 2.9 vCPU-hours."]}}